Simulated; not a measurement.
{"step": "H in the O vacancy → the vacancy + H on a nearby anion, in a cell of charge +1", "site": "a vacancy of O", "place": "5.2 Å into the amorphous Al₂O₃ from interface 1, bixbyite In₂O₃(001) under amorphous Al₂O₃", "stack": "amorphous Al₂O₃ on bixbyite In₂O₃(001)", "series": ["the reactions of one O vacancy (at O181, a vacancy of O) in a stack of amorphous Al₂O₃ on bixbyite In₂O₃(001), by the reagent", "the step H in the O vacancy → the vacancy + H on a nearby anion, in a cell of charge +1, at the O vacancy of amorphous Al₂O₃ in a stack of amorphous Al₂O₃ on bixbyite In₂O₃(001), by its depth at interface 1, bixbyite In₂O₃(001) under amorphous Al₂O₃"], "model": "The clean cell has 230 atoms and is 10.2 × 10.2 Å in the plane. It repeats 15 Å of bixbyite In₂O₃ and 12 Å of amorphous Al₂O₃, with no vacuum. The periodic stack has 15 Å of bixbyite In₂O₃(001), at its own lattice, and 12 Å of amorphous Al₂O₃, with two abrupt interfaces and no hydrogen. The glass was melted and quenched between the crystal's faces, with springs to keep the crystal whole, on the learned potential NEP89, and then annealed on the learned potential PET-MAD, while a restraint kept the layers from polarising along the normal. This one was chosen from 8 that r²SCAN relaxed, by their energies, gaps, built-in fields and odd coordinations. r²SCAN aged it by keeping whichever of 140 local disturbances lowered it, and relaxed its atoms and its period. It is one model of many possible local structures. The disorder of so small a cell leaves a built-in field of about 0.5 V/nm in the film, in HSE06, which shifts its levels with depth.", "method": "Plane-wave PAW DFT in our DFT code, with waves that fade out about a cutoff of 510 eV and end at 561, the one k-point (¼, ¼, ¼) and 0.01 eV of Gaussian smearing. A model of springs sketched routes for this step, with its possible partners and the sides from which they meet. A learned potential followed those, and proposed 4 routes. The meta-GGA r²SCAN took a single point at each one's top, and relaxed the ends of the lowest 3, with all atoms free in a fixed lattice. It ran a climbing-image nudged elastic band of five inner images on 2 of them, and the one with about the lowest top is given, with a preference for the named bonds and for low ends. The screened hybrid HSE06 then relaxed that route's ends and band again. The values in the double range-separated hybrid HISS are single points on HSE06's structures. A charge's periodic images are removed by this study's own solution of Komsa and Pasquarello's model for layered dielectrics. A band edge is the bulk's in the same functional, lined up by the potential in its layer. Every functional's start, top and end were solved with a search for lower electronic states. This is one step at one site of one model, and another mechanism can be lower. The energies have no vibrations, tunnelling or temperature.", "known_errors": "Against 10 measured activation energies of H₂'s reaction with dangling bonds and of the H's loss, with zero-point terms, HSE06 was 0.35 eV off on average (16% of their size). That missed our marks, but beat predicting no change between like cases. The others' mean misses were: HISS 0.36 eV (17%), r²SCAN 0.39 eV (18%). At the Si and Ge of a channel, its barriers counted from H₂ in the gas were on average 0.33 eV too low (21%), and its energies to free an H atom 0.48 eV too high (18%). Some of the measured barriers count from H₂ dissolved in the oxide, which could move that first error by 0.1 eV (6%) either way. Those are all in Si, SiGe, SiC or SiO₂, and no other material's, passivant's or step's energy was checked. In 162 cases drawn at random, a wider search from another seed found a top over 0.1 eV lower in r²SCAN for 11, by up to 1.05 eV (65% of its barrier). In 124 cases, VASP's r²SCAN barrier on the same structures differed by 0.01 eV on average (0.9%).", "notes": ["In HSE06 and r²SCAN an atom over 5 Å away moves by over 0.4 Å between the ends, so the energies may include a change in the stack itself.", "In r²SCAN another route's end, with the products placed otherwise, lies 0.08 eV under this one's, so the barrier from there is that much higher.", "The two paths differ in whether Al133–O196 changes, so some of the functionals' spread may come from that."], "conventions": "The reaction energy is the end's less the start's. Each is this route's own local minimum, with the reactants or the products side by side, and their lowest form can lie well under it. Atoms keep their numbers in the clean stack, but for added ones and the site's own H, which follow those, and z runs across the layers. Each near atom is given in one periodic image, so a bond may cross the cell's edge. An IAO charge is an atom's charge in our DFT code's intrinsic atomic orbitals. This thin cell's gap is wider than the bulk's, so it can hold a carrier on atoms that it would leave in a thick layer.", "bonds_in_HSE06": {"broken": ["Al128–O204", "Al133–O196", "Al136–H231", "Al153–O215", "Al155–O221", "Al158–O183", "Al163–H231"], "formed": ["In3–O212", "O109–Al142", "Al125–O215", "Al133–O165", "Al136–Al158", "Al139–O204", "Al150–O196", "Al158–O222", "O183–H231"]}, "barrier_eV": {"HSE06": 2.43, "HISS": 2.6, "r²SCAN": 2.56}, "reverse_barrier_eV": {"HSE06": 0.23, "HISS": 0.19, "r²SCAN": 0.14}, "reaction_energy_eV": {"HSE06": 2.2, "HISS": 2.41, "r²SCAN": 2.42}, "agreement_of_the_functionals": {"spread_of_the_barrier": "0.17 eV, or 7% of HSE06's barrier", "all_give_the_reaction_energy_one_sign": true}, "paths": {"HSE06": {"distance_along_it_angstrom": [0.0, 1.08, 2.09, 3.04, 4.01, 5.07, 6.14], "uncorrected_energy_eV": [0.0, 0.04, 0.16, 0.22, 0.79, 2.39, 2.13], "lengths_angstrom": {"In3–O212": [3.11, 2.98, 2.75, 2.53, 2.47, 2.47, 2.46], "O109–Al142": [2.77, 2.61, 2.1, 2.03, 2.04, 2.06, 2.13], "Al125–O215": [2.71, 2.64, 2.6, 2.08, 1.99, 2.0, 2.03], "Al128–O204": [1.86, 1.94, 2.46, 2.86, 3.03, 3.04, 3.04], "Al133–O165": [2.61, 2.18, 2.1, 2.01, 2.03, 2.04, 2.15], "Al133–O196": [1.87, 1.96, 2.11, 2.16, 2.22, 2.2, 2.31], "Al136–Al158": [3.35, 3.17, 3.14, 3.07, 2.94, 2.71, 2.69], "Al136–H231": [1.58, 1.58, 1.57, 1.57, 1.59, 2.08, 2.53], "Al139–O204": [3.06, 2.79, 2.08, 1.96, 1.96, 1.95, 1.95], "Al150–O196": [2.82, 2.24, 2.03, 2.01, 1.92, 1.91, 1.89], "Al153–O215": [2.01, 2.04, 2.04, 2.47, 2.63, 2.58, 2.68], "Al155–O221": [2.29, 2.61, 2.77, 2.82, 2.84, 2.85, 2.89], "Al158–O183": [1.83, 1.85, 1.87, 1.91, 2.73, 2.85, 3.07], "Al158–O222": [3.18, 2.93, 2.85, 2.8, 2.04, 1.95, 1.92], "Al158–H231": [2.31, 2.01, 1.96, 1.89, 1.79, 2.05, 2.38], "Al163–H231": [1.89, 2.12, 2.18, 2.21, 2.4, 2.76, 3.09], "O183–H231": [2.71, 2.6, 2.57, 2.5, 2.32, 1.24, 0.99]}}, "r²SCAN": {"distance_along_it_angstrom": [0.0, 0.93, 2.0, 2.9, 3.75, 4.87, 5.5], "uncorrected_energy_eV": [0.0, 0.06, 0.14, 0.14, 0.73, 2.52, 2.36], "lengths_angstrom": {"In3–O212": [3.14, 2.97, 2.73, 2.47, 2.42, 2.42, 2.42], "O109–Al142": [2.77, 2.59, 2.11, 2.02, 2.03, 2.05, 2.11], "Al125–O215": [2.73, 2.65, 2.6, 2.11, 2.03, 2.05, 2.04], "Al128–O204": [1.86, 1.94, 2.44, 2.89, 3.04, 3.05, 3.06], "Al133–O165": [2.67, 2.31, 2.13, 2.06, 2.13, 2.15, 2.17], "Al136–Al158": [3.39, 3.24, 3.16, 3.09, 2.95, 2.71, 2.69], "Al136–H231": [1.58, 1.58, 1.57, 1.57, 1.59, 2.16, 2.51], "Al139–O204": [3.06, 2.81, 2.1, 1.95, 1.95, 1.95, 1.95], "Al150–O196": [2.89, 2.42, 2.06, 2.0, 1.92, 1.91, 1.91], "Al153–O215": [2.01, 2.04, 2.05, 2.49, 2.64, 2.59, 2.65], "Al155–O221": [2.23, 2.53, 2.76, 2.84, 2.86, 2.87, 2.89], "Al158–O183": [1.83, 1.84, 1.86, 1.91, 2.63, 2.82, 3.04], "Al158–O222": [3.21, 3.0, 2.87, 2.78, 2.1, 1.95, 1.92], "Al158–H231": [2.36, 2.12, 1.99, 1.87, 1.77, 2.03, 2.33], "Al163–H231": [1.85, 2.02, 2.14, 2.25, 2.41, 2.79, 3.04], "O183–H231": [2.76, 2.66, 2.61, 2.52, 2.35, 1.22, 1.0]}}}, "hydrogen's_vibrations_in_r²SCAN": {"moving_atoms_with_all_others_held": ["H231"], "harmonic_modes_per_cm": {"start": [748, 938, 2127], "top": ["1070i", 1151, 1205], "end": [655, 1069, 2894]}, "zero_point_energy_to_add_eV": {"barrier": {"H": -0.09, "D": -0.064}, "reverse_barrier": {"H": -0.14, "D": -0.099}, "reaction_energy": {"H": 0.05, "D": 0.035}}}, "rates": {"about": "Estimates as (kT/h) exp(−barrier/kT), with any zero-point term above, and with no entropy or tunnelling. They are for atoms that already lie as at that end, so the supply of a reactant isn't in them. A barrier under 0.15 eV has none, nor has a path with no top between its ends, or an end that is held or that lies over a dip. The isotope ratio is from the harmonic partition functions of the modes above. An error of 0.1 eV is a factor of 18 at 125 °C, and of 6 at 400 °C.", "forward at 125 °C": {"log10_per_second": {"HSE06": -16.7, "HISS": -18.9, "r²SCAN": -18.3}, "spread_in_decades": 2.2, "rate_over_that_with_D_for_every_moving_H": 2.3}, "forward at 400 °C": {"log10_per_second": {"HSE06": -4.4, "HISS": -5.6, "r²SCAN": -5.3}, "spread_in_decades": 1.2, "rate_over_that_with_D_for_every_moving_H": 1.8}}, "electrons_in_HSE06": {"gap of bixbyite In₂O₃, eV": 2.6, "start": {"iao_charges": {"H231": -0.28, "Al136": 1.24, "Al158": 1.34, "Al163": 1.3, "O183": -0.88}}, "top": {"iao_charges": {"H231": 0.2, "Al136": 0.95, "Al158": 1.12, "Al163": 1.32, "O183": -0.84}, "localised orbitals over the valence edge of bixbyite In₂O₃": [{"eV": 1.69, "spin": "both", "filling": 1.0, "largest_shares": {"H231": 0.23, "Al136": 0.19, "O183": 0.12, "O229": 0.09}}]}, "end": {"iao_charges": {"H231": 0.36, "Al136": 0.88, "Al158": 1.04, "Al163": 1.26, "O183": -0.77}, "localised orbitals over the valence edge of bixbyite In₂O₃": [{"eV": 2.03, "spin": "both", "filling": 1.0, "largest_shares": {"Al136": 0.27, "Al158": 0.14, "H231": 0.12, "O229": 0.11}}]}}, "ends_in_HSE06": {"start": [{"atom": "H231", "bonds_angstrom": {"Al136": 1.581, "Al163": 1.893}, "bond_angles_degrees": [146.9]}, {"atom": "Al136", "bonds_angstrom": {"H231": 1.581, "O120": 1.747, "O184": 1.816, "O197": 1.833}, "bond_angles_degrees": [95.4, 97.1, 109.2, 115.1, 115.7, 119.3]}, {"atom": "Al158", "bonds_angstrom": {"O196": 1.76, "O183": 1.829, "O178": 1.831, "O229": 1.841}, "bond_angles_degrees": [97.3, 105.9, 107.0, 108.6, 113.8, 124.2]}, {"atom": "Al163", "bonds_angstrom": {"O182": 1.757, "O229": 1.784, "O200": 1.786, "O215": 1.848, "H231": 1.893}}, {"atom": "O183", "bonds_angstrom": {"Al158": 1.829, "Al153": 1.837, "Al160": 1.881}, "bond_angles_degrees": [111.2, 113.4, 135.3]}], "end": [{"atom": "H231", "bonds_angstrom": {"O183": 0.988}}, {"atom": "Al136", "bonds_angstrom": {"O120": 1.785, "O184": 1.843, "O197": 1.904, "Al158": 2.686}, "bond_angles_degrees": [81.2, 101.4, 106.4, 109.1, 109.2, 144.6]}, {"atom": "Al158", "bonds_angstrom": {"O229": 1.843, "O178": 1.843, "O222": 1.916, "O196": 1.921, "Al136": 2.686}}, {"atom": "Al163", "bonds_angstrom": {"O182": 1.755, "O229": 1.781, "O200": 1.787, "O215": 1.924}, "bond_angles_degrees": [86.6, 87.6, 106.9, 107.9, 114.7, 146.9]}, {"atom": "O183", "bonds_angstrom": {"H231": 0.988, "Al153": 1.792, "Al160": 1.897}, "bond_angles_degrees": [111.2, 118.4, 122.3]}]}, "near_atoms_in_HSE06_angstrom": {"start": {"H231": [0.11, -1.17, 0.88], "O183": [-0.45, 1.08, -0.53], "Al158": [1.0, 0.94, 0.57], "Al136": [0.82, -2.39, 0.16], "O120": [0.66, -1.8, -1.48], "Al153": [-2.24, 0.66, -0.4], "O178": [2.33, 0.06, -0.34], "O229": [0.38, 0.44, 2.22], "Al163": [-1.07, -0.61, 2.24], "Al160": [0.0, 1.93, -2.15], "O215": [-2.34, -0.85, 0.92], "Al147": [1.89, -0.69, -2.18], "O119": [1.57, 1.08, -2.49], "O176": [-2.95, -0.64, -1.42], "O184": [-0.4, -3.63, 0.68], "O196": [1.68, 2.49, 1.04], "O197": [2.55, -2.52, 0.77], "O170": [-3.26, 1.43, 0.86], "O116": [-2.75, 2.09, -1.48], "O222": [3.18, -0.24, 2.56], "O200": [-1.04, -2.25, 2.95], "O219": [-0.88, 1.32, -3.54], "O171": [0.11, 3.69, -1.71], "Al125": [-1.8, -3.38, 1.75], "Al157": [1.63, 0.18, 3.49], "O209": [1.41, -1.64, 3.93], "Al128": [1.68, 3.45, 2.7], "Al150": [3.83, 1.56, 2.62], "Al133": [3.17, 3.39, 0.35], "O221": [2.44, 4.69, 1.57], "O204": [2.35, 1.92, 3.52], "O165": [4.43, 3.44, 2.63], "Al142": [0.28, -0.27, 6.49], "Al139": [2.41, 2.67, 6.48], "Al155": [3.93, 5.02, 3.27], "O109": [1.79, 1.69, 7.73], "O212": [4.03, 2.04, 6.26], "In3": [-4.81, 2.83, 8.96]}, "top, those over 0.1 Å from the start": {"H231": [0.0, 0.0, 0.0], "O183": [-0.57, 0.91, -0.61], "Al158": [1.61, 0.48, 1.17], "Al136": [0.77, -1.92, 0.23], "Al153": [-2.32, 0.73, -0.5], "O178": [2.58, 0.12, -0.29], "O229": [0.41, 0.42, 2.56], "Al163": [-1.09, -0.52, 2.48], "O215": [-2.33, -1.19, 1.21], "Al147": [1.93, -0.67, -2.29], "O184": [-0.38, -3.31, 0.64], "O196": [2.12, 2.21, 1.81], "O170": [-3.28, 1.18, 0.87], "O222": [2.97, -0.18, 2.41], "O200": [-0.91, -2.18, 3.08], "O171": [0.06, 3.6, -1.64], "Al125": [-1.85, -3.07, 1.72], "Al157": [1.67, 0.15, 3.86], "O209": [1.52, -1.63, 4.17], "Al128": [1.49, 3.7, 2.64], "Al150": [3.7, 1.68, 2.75], "Al133": [3.42, 3.51, 0.59], "O221": [2.05, 4.66, 1.3], "O204": [2.79, 1.56, 4.36], "O165": [4.31, 3.6, 2.43], "Al142": [0.39, -0.16, 6.67], "Al139": [2.5, 2.34, 6.14], "Al155": [3.98, 5.07, 3.35], "O109": [1.68, 1.29, 7.36], "O212": [4.18, 2.02, 6.81], "In3": [-4.88, 2.78, 8.89]}, "end, those over 0.1 Å from the start": {"H231": [-0.13, 0.3, -0.41], "O183": [-0.64, 1.06, -0.77], "Al158": [1.59, 0.42, 1.24], "Al136": [0.72, -1.96, 0.33], "O120": [0.65, -1.66, -1.43], "Al153": [-2.41, 0.81, -0.58], "O178": [2.54, 0.11, -0.31], "O229": [0.4, 0.47, 2.65], "Al163": [-1.06, -0.53, 2.42], "Al160": [0.09, 2.03, -2.24], "O215": [-2.37, -1.21, 1.18], "Al147": [1.95, -0.63, -2.12], "O184": [-0.41, -3.37, 0.67], "O196": [2.1, 2.17, 1.82], "O170": [-3.29, 1.21, 0.84], "O116": [-2.84, 2.23, -1.54], "O222": [2.97, -0.19, 2.42], "O200": [-0.94, -2.19, 3.08], "O219": [-0.78, 1.48, -3.64], "Al125": [-1.87, -3.09, 1.75], "Al157": [1.68, 0.15, 3.89], "O209": [1.51, -1.65, 4.17], "Al128": [1.5, 3.68, 2.62], "Al150": [3.69, 1.7, 2.74], "Al133": [3.41, 3.55, 0.49], "O221": [2.04, 4.63, 1.27], "O204": [2.8, 1.57, 4.38], "O165": [4.31, 3.58, 2.45], "Al142": [0.38, -0.19, 6.69], "Al139": [2.49, 2.33, 6.15], "Al155": [3.99, 5.06, 3.36], "O109": [1.69, 1.32, 7.41], "O212": [4.19, 2.02, 6.81], "In3": [-4.87, 2.77, 8.89]}}, "other_routes_in_r²SCAN": ["Its top lies 0.15 eV over the given one's."], "run_times": ["r²SCAN relaxation in our DFT code (230 atoms): 73 s on 16 vCPUs (AMD EPYC).", "r²SCAN single point with a search for lower states in our DFT code, 4 runs (230 atoms): 100 to 200 s each on 16 vCPUs (AMD EPYC, Intel Xeon).", "sketches of the reaction's routes from a model of springs: 4 s on 2 vCPUs (AMD EPYC).", "searches for saddles and their ends with a learned potential, and not DFT (230 atoms): 32 s on one shared H100.", "r²SCAN single point in our DFT code, 4 runs (230 atoms): 32 to 49 s each on 16 vCPUs (AMD EPYC, Intel Xeon).", "r²SCAN relaxation of a reaction's end in our DFT code, 6 runs (230 atoms): 88 to 196 s each on 16 vCPUs (AMD EPYC, Intel Xeon).", "r²SCAN elastic band in our DFT code, 2 runs (230 atoms): 646 to 1,094 s each on 16 vCPUs (AMD EPYC, Intel Xeon).", "HSE06 relaxation in our DFT code (230 atoms): 186 s on 16 vCPUs (AMD EPYC).", "HSE06 single point with a search for lower states in our DFT code (230 atoms): 371 s on 32 vCPUs (AMD EPYC).", "HSE06 relaxation of a reaction's end in our DFT code, 2 runs (230 atoms): 13 to 18 s each on one H200.", "HSE06 elastic band in our DFT code (230 atoms): 110 s on one H200.", "HSE06 single point with a search for lower states in our DFT code, 3 runs (230 atoms): 28 to 41 s each on one H200.", "HISS single point with a search for lower states in our DFT code, 3 runs (230 atoms): 45 to 67 s each on one H200.", "HISS single point with a search for lower states in our DFT code (230 atoms): 462 s on 32 vCPUs (AMD EPYC).", "r²SCAN displacements of hydrogen in our DFT code, 3 runs (230 atoms): 159 to 251 s each on 16 vCPUs (Intel Xeon)."]}